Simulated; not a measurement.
{"formula": "Ba3Pd4Si4", "space_group": "Immm", "property": "relaxed structure and formation energy", "method": {"name": "r²SCAN", "program": "dft", "known_error": "On alloys and other crystals with few anions or none in our tests, it missed measured formation enthalpies by 0.05 eV per atom and volumes by 1.5% on average. Its competing phases and elements may have used any of our builds. Put on one zero, their energies agreed within 0.13 meV per atom in nine of ten, but about one magnetic run in fifty ended in another state."}, "notes": ["A learned potential took the relaxation's first steps, and DFT finished it. No distortion of lower symmetry was looked for, except any that an order of spins or orbitals brings, so the crystal may be unstable against one.", "The hull is built from a list of measured and predicted phases of these elements, in the same method. Most of those were relaxed by a learned potential and then loosely by DFT, which in a few left the potential's cell as it was.", "In our tests the cohesive energies of 22 transition metals missed by 0.4 eV per atom on average, and a compound carries its elements' errors in proportion.", "The states at the Fermi level are averaged over about 0.1 eV.", "A label such as Ba1 counts that element's sites, in the structure's order.", "The formation energy is relative to bcc Ba, fcc Pd (ferromagnetic in r²SCAN, unlike the real metal; the moments lower that metal by about 10 meV per Pd atom) and diamond Si.", "Our list of phases has no other structure of this formula, so none was compared."], "values": {"formation_energy_eV_per_atom": -0.681, "energy_above_hull_meV_per_atom": 107, "cohesive_energy_eV_per_atom": 4.43, "band_gap_eV": 0.0, "states_at_fermi_level_per_eV_per_atom": 0.53, "unenhanced_sommerfeld_coefficient_mJ_per_K2_per_mol_of_atoms": 1.26, "density_g_per_cm3": 6.28, "volume_Å3_per_atom": 22.85, "magnetic_order": "none", "dimensions_of_bonding": 3, "is_polar": false, "nearest_neighbours_Å": {"Si–Si": 2.34, "Pd–Si": 2.47, "Ba–Pd": 3.34, "Ba–Si": 3.36}, "neighbours": {"Ba1": "8 Si at 3.40 Å and 4 Pd at 3.43 Å", "Ba2": "8 Pd (2 at 3.34, 4 at 3.37 and 2 at 3.51 Å) and 6 Si (2 at 3.36 and 4 at 3.52 Å) [1 more Si at 3.67 Å]", "Pd1": "4 Si (2 at 2.47 and 2 at 2.55 Å), 4 Pd at 3.20 Å and 4 Ba (2 at 3.34 and 2 at 3.51 Å)", "Pd2": "3 Si (1 at 2.56 and 2 at 2.57 Å) and 6 Ba (4 at 3.37 and 2 at 3.43 Å)", "Si1": "1 Si at 2.34 Å, 2 Pd at 2.57 Å and 6 Ba (2 at 3.36 and 4 at 3.40 Å)", "Si2": "5 Pd (2 at 2.47, 2 at 2.55 and 1 at 2.56 Å) and 4 Ba at 3.52 Å [1 more Ba at 3.67 Å]"}, "lowest_mixture_of_other_formulas": [{"formula": "BaPdSi", "space_group": "P2_13", "share_of_atoms": 0.545, "formation_energy_eV_per_atom": -0.803, "structure_is_from": "the Materials Project"}, {"formula": "BaPd2Si2", "space_group": "C2/c", "share_of_atoms": 0.455, "formation_energy_eV_per_atom": -0.771, "structure_is_by_analogy": true}], "energy_above_that_mixture_meV_per_atom": 107}, "structure": {"cell": {"a": 4.379, "b": 4.651, "c": 24.684}, "sites": [["Ba", "2a", 0, 0, 0], ["Ba", "4j", 0.5, 0, 0.1456], ["Pd", "4i", 0, 0, 0.2479], ["Pd", "4j", 0.5, 0, 0.398], ["Si", "4i", 0, 0, 0.4525], ["Si", "4j", 0.5, 0, 0.2942]], "relaxed_in": "r²SCAN", "before_relaxation": {"source": "a calculated one from the Alexandria database", "space_group": "Immm", "cell": {"a": 4.403, "b": 4.653, "c": 24.917}, "sites": [["Ba", "2a", 0, 0, 0], ["Ba", "4j", 0.5, 0, 0.1455], ["Pd", "4i", 0, 0, 0.2486], ["Pd", "4j", 0.5, 0, 0.3984], ["Si", "4i", 0, 0, 0.4527], ["Si", "4j", 0.5, 0, 0.2953]]}}, "notes_on_the_results": {"notes": ["No lower state came from starting with parallel spins."]}, "run_times": {"relaxation_and_ground_state": ["The learned potential PET-MAD, first guess at the structure, which DFT may not use (11 atoms): 10 s on 4 vCPUs (AMD EPYC).", "r²SCAN single point, 4 runs (11 atoms): from 19 s (128 k-points, light settings) to 40 s (48 k-points, spin-polarised) on 4 vCPUs (Intel Xeon), summing to 2.1 min.", "r²SCAN single point (11 atoms, 432 k-points): 9 s on 16 vCPUs (AMD EPYC).", "r²SCAN relaxation, 2 runs (11 atoms): 14 s (160 k-points, 6 steps) and 22 s (432 k-points, 5 steps) on 16 vCPUs (Intel Xeon).", "r²SCAN single point with band energies (11 atoms, 200 k-points, bands at 171 k-points): 13 s on 16 vCPUs (AMD EPYC).", "Together these used 24 vCPU-minutes."]}}